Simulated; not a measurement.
{"formula": "K2Ba2NpO6", "space_group": "C2/m", "property": "Bader charges", "method": {"name": "r²SCAN+U (U = 1 eV on Np), with Bader's analysis of the density", "program": "our DFT code", "known_error": "In our tests on over 100 crystals, our DFT code's and VASP's mean charges of an element differed by 0.01 e in the median, and by about 0.3 e at most, in perchlorates, where our DFT code's match a calculation with all the electrons."}, "notes": ["A Bader charge is not an oxidation state: in a salt it's usually smaller, and in an alloy it also counts how the atoms share the space.", "Our own script averages the atoms' charges, and gives any maximum of the density on a bond between two like atoms of a non-metal or metalloid to those atoms.", "The values leave out spin–orbit coupling.", "The remaining notes are on the crystal's structure and ground state.", "The ground state's moments on neptunium are the spins alone, without the orbital moments that spin–orbit coupling brings. The real moments on neptunium, and their order, may be quite different, or they may vanish.", "With spin–orbit coupling a gap in r²SCAN+U is usually too narrow, so it needn't be nearer the real one than the gap without.", "r²SCAN+U can choose the wrong magnetic order, or give one to a crystal that really has none."], "caution": "The crystal's structure or ground state is in some doubt; see the notes after the results.", "structure": {"cell": {"a": 6.676, "b": 11.092, "c": 6.564, "beta": 106.15}, "sites": [["K", "4g", 0, 0.1553, 0], ["Ba", "4h", 0, 0.3385, 0.5], ["Np", "2c", 0, 0, 0.5], ["O", "4i", 0.1998, 0, 0.3097], ["O", "8j", 0.1804, 0.1393, 0.6763]], "relaxed_in": "r²SCAN+U (U = 1 eV on Np)", "starting_structure": "a calculated one from the Alexandria database"}, "values": {"mean_charges_e": {"K": 0.84, "Ba": 1.55, "Np": 2.74, "O": -1.25}, "mean_basin_volumes_Å3": {"K": 21.8, "Ba": 25.8, "Np": 14.3, "O": 18.1}}, "ground_state": {"method": "r²SCAN+U", "program": "our DFT code", "energy_above_hull_meV_per_atom": 46, "magnetic_order": "ferromagnetic", "kind_of_order_is_decided_in_this_method": false}, "notes_on_the_results": {"notes": ["The basins leave out 7% of the cell, where the density is under 0.001 electrons per bohr³.", "The remaining notes are on the crystal's structure and ground state.", "The magnetic order is undecided, since the lowest states are too close to rank with confidence.", "The gap depends on the order: in r²SCAN+U and on the same k-points, another state, with opposed spins and no net moment, has a gap that is 0.07 eV wider."]}, "run_times": {"this_property": ["Our DFT code, r²SCAN+U single point with Bader charges (11 atoms, 192 k-points, spin-polarised): 32 s on 16 vCPUs (Intel Xeon)."]}}